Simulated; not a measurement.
{"formula": "ZnIrAsO6", "space_group": "P-31c", "property": "altermagnetism and spin splitting", "method": {"name": "r²SCAN", "program": "dft", "known_error": "Its classing of a given order agreed with a second analysis for all 137 antiferromagnets in our tests, so it is as sure as the calculated order and structure."}, "notes": ["These values belong to the calculated collinear order, which may well not be the real one, and another order would have others.", "The values leave out spin–orbit coupling.", "The remaining notes are on the crystal's structure and ground state.", "Without a U, r²SCAN can turn an insulating oxide or halide with moments into a metal.", "The magnetic orders were compared without spin–orbit coupling, which is strong on Ir, and can change which is lowest.", "r²SCAN can give a metal moments that are too large, or that the real one lacks, and can choose the wrong order."], "caution": "The crystal's structure or ground state is in some doubt; see the notes after the results.", "values": {"is_altermagnet": false, "largest_spin_moment_within_a_sphere_μB": 0.73}, "structure": {"cell": {"a": 4.982, "c": 8.78}, "sites": [["Zn", "2b", 0, 0, 0], ["Ir", "2c", "1/3", "2/3", 0.25], ["As", "2d", "2/3", "1/3", 0.25], ["O", "12i", 0.0166, 0.3628, 0.6351]], "relaxed_in": "r²SCAN", "starting_structure": "a calculated one from the Alexandria database"}, "ground_state": {"method": "r²SCAN", "program": "dft", "energy_above_hull_meV_per_atom": 70, "magnetic_order": "antiferromagnetic"}, "notes_on_the_results": {"notes": ["In the calculated order, spins are parallel out to 4.98 Å, and opposed in all of the Ir–Ir pairs at 5.25 Å and in all at 7.24 Å. The real crystal's pattern can be another.", "It isn't an altermagnet, since an inversion takes one spin's atoms to the other's, which makes the two spins' bands the same at every k-point. None of the orders that were searched is one.", "The remaining notes are on the crystal's structure and ground state.", "The Ir ions lie on a symmetry axis and, by a rough count from the net moment, may have their d level partly filled, and no run started from a Jahn–Teller distortion that alternates from ion to ion. So r²SCAN could have missed a gap that needs such a distortion, or an order of the orbitals or charges.", "Spin–orbit coupling takes the ground state's density of states at the Fermi level from 0.09 to 0.12 per eV per atom.", "By the formula's charges, its Ir has four 5d electrons, and in an octahedron spin–orbit coupling usually leaves such an ion with no moment (J = 0). So the real crystal may well have no moments on Ir, and no order of them. In our tests K₂OsBr₆ and Ba₂YIrO₆ kept their moments even with the coupling, though both are really non-magnetic (Warzanowski et al., doi:10.1103/PhysRevB.108.125120, 2023; and Hammerath et al., arXiv:1707.06027, 2017)."]}}